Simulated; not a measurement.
{"formula": "Ba3DyRu2O9", "space_group": "P6_3/mmc", "property": "refractive index and optical absorption", "method": {"name": "r²SCAN by independent particles, moved to HSE06's gap, without excitons, local fields, phonons or spin–orbit coupling", "program": "our DFT code", "known_error": "We have no test on magnets or with 4f electrons held in the core, and in our tests on 54 other crystals with direct gaps over 1.2 eV, it missed the refractive index measured below the gap by 3% on average."}, "notes": ["The onsets share the error of HSE06's gap. In our one test on a magnet of a 4d or 5d metal HSE06's gap was about 2 eV wider than the measured one, and in 44 magnetic insulators of 3d metals it missed by 0.7 eV on average.", "The remaining notes are on the crystal's structure and ground state.", "Dy is calculated as trivalent, with its 4f electrons held in the core, so their moment and levels are left out. Its PAW file is pslibrary's, regenerated with an added f projector that was set by agreement with VASP.", "r²SCAN can choose the wrong magnetic order, or give one to a crystal that really has none."], "caution": "Some of these results are doubtful; see the notes after them.", "structure": {"cell": {"a": 5.911, "c": 14.463}, "sites": [["Ba", "2b", 0, 0, 0.25], ["Ba", "4f", "1/3", "2/3", 0.0982], ["Dy", "2a", 0, 0, 0], ["Ru", "4f", "1/3", "2/3", 0.6617], ["O", "6h", 0.5111, 0.0222, 0.25], ["O", "12k", 0.1758, 0.3516, 0.5886]], "relaxed_in": "r²SCAN", "starting_structure": "a measured one from the Crystallography Open Database"}, "values": {"refractive_index_at_long_wavelengths": 2.43, "electronic_permittivity": 5.92, "refractive_index_at_589_nm": 2.3, "refractive_index_at_589_nm_by_polarisation": {"across c": 2.02, "along c": 2.78}, "birefringence_at_long_wavelengths": 0.34, "birefringence_at_589_nm": 0.763, "abbe_number": null, "onset_of_direct_absorption_at_1_per_μm_eV": 1.72, "onset_above_band_gap_eV": 0.1, "onset_of_direct_absorption_at_10_per_μm_eV": 1.9, "direct_absorption_at_589_nm_per_μm": 3.6, "efficiency_of_an_ideal_solar_cell_0.5_μm_thick_by_direct_absorption_percent": 25.5}, "ground_state": {"method": "r²SCAN", "program": "our DFT code", "energy_above_hull_meV_per_atom": 0, "magnetic_order_without_4f_moments": "antiferromagnetic"}, "notes_on_the_results": {"notes": ["Every transition is moved up by 0.89 eV, which makes the least direct gap 1.72 eV, as in HSE06. The band gap in HSE06 is 1.61 eV, and without phonons nothing is absorbed between the two.", "The transition across r²SCAN's least direct gap, at L, is weak: its Kane energy 2|p|²/m is 0.04 eV, as a mean over polarisations (0.00 across c and 0.13 along c). No transition at that point up to 3.0 eV higher has a mean Kane energy of 1 eV.", "The polarisations' onsets lie close together: their spread, from where one reaches 1 per μm to where all do, is 0.03 eV.", "Up to 9 eV, the mean ε₂, smoothed, has 6 peaks, of which the lowest in energy and the most prominent are 3.1 at 1.9 eV, 5.6 at 2.5 eV, 3.0 at 3.9 eV and 6.3 at 6.3 eV.", "Light of 589 nm lies above the direct gap, so the index there is the real part of a complex one, which we haven't tested and which can change fast with the wavelength. The mean index doesn't rise from 656 nm to 486, where it is 3.07 and 1.67, so it has no Abbe number.", "Sunlight (AM1.5G) offers 25.0 mA/cm² above the band gap of 1.61 eV, of which a film 500 nm thick on a mirror, with no reflection at its front, absorbs 21.1 by direct transitions. With only the radiative loss of a perfect absorber with that gap, a film's efficiency would be 25.5%. That is as uncertain as the absorption near the edge.", "The shift exceeds the gap that it corrects, so the strength of the absorption near the edge is uncertain. Where that absorption is strong, the index is uncertain too, even at long wavelengths. In a magnet one shift for all transitions is crude, and those within an ion's own shell, which colour many such crystals, are missing. The 4f electrons of Dy are held in the core, so every transition from or to them is missing, and the real crystal can absorb light below these onsets.", "The remaining notes are on the crystal's structure and ground state.", "Without a U, the gap in r²SCAN of a compound with moments on an open d shell can be several times too narrow.", "The ground state leaves out spin–orbit coupling, which is strong on Ru, and can change or remove the moments, and with them the order and any gap."]}, "run_times": {"this_property": ["Our DFT code, HSE06 single point with band energies (30 atoms, 32 k-points, bands at 3 k-points, spin-polarised): 10 min on 16 vCPUs (AMD EPYC).", "Our DFT code, r²SCAN single point with independent-particle optics, 2 runs (30 atoms, 147 k-points, spin-polarised): 84 s (1 k-point for the optics, 99 empty bands) and 29 min (153 empty bands) on 16 vCPUs (AMD EPYC).", "Together these used 11 vCPU-hours."]}}